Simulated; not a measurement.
{"formula": "C3H4N2O2", "space_group": "C2/c", "property": "relaxed structure and formation energy", "method": {"name": "r²SCAN+rVV10", "program": "dft", "known_error": "On molecular and organic crystals with hydrogen in our tests, none with a Hubbard U, it put 14 formation energies 0.1 eV per atom below their measured enthalpies, and made volumes 5% too small, on average. Its competing phases and elements may have used any of our builds. Put on one zero, their energies agreed within 0.13 meV per atom in nine of ten, but about one magnetic run in fifty ended in another state."}, "notes": ["The hull is built from a list of measured and predicted phases of these elements, in the same method. Most of those were relaxed by a learned potential and then loosely by DFT, which in a few left the potential's cell as it was.", "The formation energy leaves out zero-point energy, which matters with so much hydrogen, and in our tests those of compounds rich in N–H bonds lay 0.06 to 0.19 eV per atom below their measured enthalpies.", "The cohesive energy is relative to free atoms, and not to free molecules.", "An organic compound can lie far above the hull and still keep, since its bonds change only over high barriers.", "The groups are judged by their atoms' distances, and leave out bonds to metals.", "A label such as C1 counts that element's sites, in the structure's order.", "The formation energy is relative to graphite, H₂ molecules, O₂ molecules and N₂ molecules.", "In a crystal of molecules, the gap in r²SCAN+rVV10 was typically 35 to 45% narrower than by G₀W₀ in our tests."], "values": {"formation_energy_eV_per_atom": -0.532, "energy_above_hull_meV_per_atom": 94, "cohesive_energy_eV_per_atom": 4.87, "band_gap_eV": 4.44, "gap_is_direct": true, "least_direct_gap_eV": 4.44, "density_g_per_cm3": 1.79, "volume_Å3_per_atom": 8.43, "magnetic_order": "none", "covalent_groups_of_non_metals_per_formula_unit": {"C3H4N2O2": 1}, "dimensions_of_bonding": 0, "is_polar": false, "nearest_neighbours_Å": {"H–N": 1.02, "C–H": 1.09, "C–O": 1.23}, "neighbours": {"C1": "1 O at 1.23 Å, 1 N at 1.36 Å and 1 C at 1.51 Å", "C2": "1 O at 1.23 Å and 2 N at 1.34 and 1.40 Å", "C3": "2 H at 1.09 Å (108° apart), 1 N at 1.45 Å and 1 C at 1.51 Å (N–C–C 102°)", "H1 and H2": "1 N at 1.02 to 1.03 Å, facing 1 O at 1.81 to 1.83 Å (N–H···O 162 to 172°)", "H3 and H4": "1 C at 1.09 Å", "O1 and O2": "1 C at 1.23 Å", "N1 and N2": "1 H at 1.02 to 1.03 Å and 2 C at 1.34 to 1.45 Å (C–N–C 112°)"}, "lowest_mixture_of_other_formulas": [{"formula": "NH4HCO3", "space_group": "Pccn", "share_of_atoms": 0.455, "formation_energy_eV_per_atom": -0.965, "structure_is_from": "the Materials Project"}, {"formula": "NH4CH2O2N", "space_group": "Ibam", "share_of_atoms": 0.25, "formation_energy_eV_per_atom": -0.731, "structure_is_from": "the Materials Project"}, {"formula": "C", "share_of_atoms": 0.204}, {"formula": "N2", "space_group": "P4_2/mnm", "share_of_atoms": 0.091, "formation_energy_eV_per_atom": -0.047, "structure_is_from": "the Materials Project"}], "energy_above_that_mixture_meV_per_atom": 94}, "measured": ["Measured at 190 K: a = 9.354 Å, b = 12.176 Å, c = 7.229 Å and β = 104.59° (Day et al., Acta Crystallographica B, 2005; COD 2100163). The relaxed volume is 6.9% smaller. In the measured cell, the relaxed fractional coordinates put every atom but H within 0.10 Å of its measured place, and every H within 0.33 Å. A measured place of H is often rough, above all where it was found with X-rays, which hardly see H and put it too near the atom that it is bonded to. One C atom's nearest C in the measured crystal lies at 1.46 Å, and in the relaxed one those two lie 1.51 Å apart. Either the calculation or the measurement may be at fault, since published coordinates are often much less sure than the cell.", "Measured: volume 9.05 Å³/atom (190 K, diffraction)."], "structure": {"cell": {"a": 8.901, "b": 12.03, "c": 7.079, "beta": 101.85}, "sites": [["C", "8f", 0.1345, 0.1218, 0.1356], ["C", "8f", 0.2003, 0.4976, 0.675], ["C", "8f", 0.238, 0.3106, 0.7435], ["H", "8f", 0.0414, 0.3841, 0.5393], ["H", "8f", 0.0989, 0.0527, 0.6237], ["H", "8f", 0.1741, 0.2658, 0.836], ["H", "8f", 0.2133, 0.2507, 0.3407], ["O", "8f", 0.025, 0.1562, 0.0151], ["O", "8f", 0.1467, 0.4126, 0.1124], ["N", "8f", 0.1468, 0.3949, 0.6274], ["N", "8f", 0.1627, 0.0138, 0.1875]], "relaxed_in": "r²SCAN+rVV10", "before_relaxation": {"source": "a measured one from the Crystallography Open Database", "space_group": "C2/c", "cell": {"a": 9.354, "b": 12.176, "c": 7.229, "beta": 104.59}, "sites": [["C", "8f", 0.1326, 0.1225, 0.1338], ["C", "8f", 0.2026, 0.4952, 0.6782], ["C", "8f", 0.2478, 0.3117, 0.7492], ["H", "8f", 0.057, 0.381, 0.541], ["H", "8f", 0.11, 0.038, 0.623], ["H", "8f", 0.198, 0.276, 0.815], ["H", "8f", 0.223, 0.236, 0.315], ["O", "8f", 0.0237, 0.1546, 0.0136], ["O", "8f", 0.1482, 0.4174, 0.1134], ["N", "8f", 0.149, 0.3913, 0.6315], ["N", "8f", 0.163, 0.0153, 0.1856]]}}, "notes_on_the_results": {"notes": ["DFT reaches this structure both by itself and after a learned potential has taken the relaxation's first steps. No distortion of lower symmetry was looked for, except any that an order of spins or orbitals brings, so the crystal may be unstable against one.", "Its volume ends 7% smaller than in the measured structure from which it began. The calculation leaves out thermal and zero-point expansion.", "The strongest bonds, judged by their lengths, form separate C₃H₄O₂N₂ groups, and the shortest contact between those is H–O at 1.81 Å. Between atoms other than H it is O–N at 2.82 Å.", "Learned potentials relaxed some other structures of this formula and put them higher, and DFT didn't calculate them. The nearest is in space group Cc, and is estimated to lie about 290 meV per atom higher.", "The relaxed crystal is itself among the listed phases, and the Materials Project or the COD lists a sample in its space group.", "No moments survive from a start with parallel spins.", "The band gap is direct, at the zone-boundary point k = (0, 1, 0). Here k is in the reciprocal axes of the conventional cell."]}, "run_times": {"relaxation_and_ground_state": ["The learned potential PET-MAD, first guess at the structure, which DFT may not use (44 atoms): 22 s on 4 vCPUs (Intel Xeon).", "r²SCAN+rVV10 single point, 2 runs (44 atoms, spin-polarised): 18 s (3×3×3 k-mesh) and 71 s (24 k-points) on 4 vCPUs (AMD EPYC).", "r²SCAN+rVV10 relaxation, 3 runs (44 atoms): from 8 s (18 k-points, 10 steps) to 15 s (3×3×3 k-mesh, 12 steps) on 16 vCPUs (AMD EPYC), summing to 35 s.", "r²SCAN+rVV10 relaxation, 2 runs (44 atoms): 18 s (30 k-points, 2 steps) and 76 s (24 k-points, 6 steps) on 4 vCPUs.", "r²SCAN+rVV10 single point with band energies (44 atoms, 30 k-points, bands at 67 k-points): 3 s on one H100 GPU.", "r²SCAN+rVV10 single point with band energies (44 atoms, 30 k-points, bands at 5 k-points): 11 s on 4 vCPUs (Intel Xeon 6975P-C).", "Together these used 24 vCPU-minutes and 3 s of an H100."]}}